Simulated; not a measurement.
{"formula": "NbVO4", "space_group": "P2_1/c", "property": "electric field gradients and quadrupole couplings", "method": {"name": "r²SCAN+U (U = 1 eV on V)", "program": "dft", "known_error": "In our tests on 74 crystals, none a known magnet or with a U, 83 quadrupole couplings lay typically 10% from the measured ones, but small ones can be far off, and in four salts with nearly degenerate d orbitals Fe's Mössbauer splittings were mostly 1.6 to 3 times too large."}, "notes": ["The gradients are for atoms at rest. Vzz is the tensor's principal value of largest size. A coupling is the size of eQVzz/h, for the isotope's tabulated quadrupole moment Q (Stone, IAEA, INDC(NDS)-0833, 2021). A site's number counts its element's sites in the structure's order.", "The gradients are those of the magnetic state, whose order, uneven filling of the orbitals or slight distortion can give a site a gradient or an asymmetry that the structure's symmetry forbids. Where it makes a site's atoms differ, the largest is given. An NQR line leaves out the hyperfine field of that order, which would split it.", "The remaining notes are on the crystal's structure and ground state.", "In our tests on oxides, the gap in r²SCAN with a U missed measured ones by 0.5 eV on average, and was about as often too wide as too narrow.", "r²SCAN+U can choose the wrong magnetic order, or give one to a crystal that really has none."], "caution": "Some of these results are doubtful; see the notes after them.", "values": {"sites": {"Nb": {"Vzz_1e21_V_per_m2": -5.15, "asymmetry": 0.08, "Vzz_axis": "at 21° to its shortest bond (to O)", "isotope": "93Nb", "quadrupole_coupling_size_MHz": 39.9, "highest_NQR_line_MHz": 6.64}, "V": {"Vzz_1e21_V_per_m2": -7.36, "asymmetry": 0.21, "isotope": "51V", "quadrupole_coupling_size_MHz": 9.25, "highest_NQR_line_MHz": 1.97}, "O1": {"Vzz_1e21_V_per_m2": 2.46, "asymmetry": 0.84, "isotope": "17O", "quadrupole_coupling_size_MHz": 1.52, "highest_NQR_line_MHz": 0.413}, "O2": {"Vzz_1e21_V_per_m2": 3.21, "asymmetry": 0.24, "isotope": "17O", "quadrupole_coupling_size_MHz": 1.99, "highest_NQR_line_MHz": 0.59}}}, "structure": {"cell": {"a": 5.602, "b": 4.691, "c": 5.581, "beta": 114.42}, "sites": [["Nb", "2a", 0, 0, 0], ["V", "2d", 0.5, 0, 0.5], ["O", "4e", 0.1454, 0.203, 0.3412], ["O", "4e", 0.342, 0.6974, 0.6444]], "relaxed_in": "r²SCAN+U (U = 1 eV on V)", "starting_structure": "a calculated one from the Alexandria database"}, "ground_state": {"method": "r²SCAN+U", "program": "dft", "energy_above_hull_meV_per_atom": 15, "magnetic_order": "antiferromagnetic"}, "notes_on_the_results": {"notes": ["Among the atoms of Nb, Vzz lies along 2 different directions.", "By Löwdin's projections, Nb's d orbitals hold 2.98 electrons, and dxy + dx²−y² − (dxz + dyz)/2 − dz² is 0.00, with z along the axis of Vzz. These counts move charge from anions to cations, so they compare only between sites with like neighbours, and to about 0.03 electron. A positive imbalance makes Vzz more positive, but uneven p orbitals, which aren't counted, often outweigh it.", "Where the asymmetry is near 1, Vzz's sign and axis say little.", "The remaining notes are on the crystal's structure and ground state.", "The crystal lies 15 meV per atom above another structure of this formula, one from OQMD in space group C2/m.", "The electrons with a U may settle in several states, and this is the lowest that a search found in this cell."]}, "run_times": {"this_property": ["r²SCAN+U single point with electric field gradients (24 atoms, 144 k-points, spin-polarised): 42 s on 16 vCPUs (AMD EPYC).", "r²SCAN+U single point (24 atoms, 144 k-points, spin-polarised): 51 s on 16 vCPUs (AMD EPYC).", "Together these used 25 vCPU-minutes."]}}